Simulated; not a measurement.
{"formula": "Cs2Sb4O11", "space_group": "C2/m", "property": "band gap", "method": {"name": "HSE06, without phonons or spin–orbit coupling, but for the values that name the coupling", "program": "dft", "known_error": "In our tests on 31 oxides and halides of Zn, Cd, Ga, In, Ge, Sn or Sb, HSE06's gap was nearly always narrower than the measured one, by 0.55 eV on average."}, "notes": ["The change that spin–orbit coupling makes to the gap is from HSE06 made self-consistent with it.", "Coordinates of k are in the reciprocal axes of the conventional cell."], "values": {"band_gap_eV": 3.8, "gap_type": "indirect", "valence_top_at": "zone-boundary point k = (0.5, 0.5, −0.5)", "conduction_bottom_at": "Γ", "least_direct_gap_eV": 3.84, "least_direct_gap_at": "Γ", "band_gap_with_spin_orbit_eV": 3.81, "least_direct_gap_with_spin_orbit_eV": 3.84}, "structure": {"cell": {"a": 19.755, "b": 7.665, "c": 7.335, "beta": 96.34}, "sites": [["Cs", "4i", 0.0051, 0, 0.2508], ["Cs", "4i", 0.2265, 0, 0.0033], ["Sb", "4i", 0.4239, 0, 0.381], ["Sb", "4i", 0.4288, 0, 0.8991], ["Sb", "8j", 0.1742, 0.2444, 0.44], ["O", "4g", 0, 0.332, 0], ["O", "4i", 0.1598, 0, 0.3734], ["O", "4i", 0.3335, 0, 0.4875], ["O", "4i", 0.3847, 0, 0.1282], ["O", "4i", 0.4773, 0, 0.6532], ["O", "8j", 0.0905, 0.2491, 0.5736], ["O", "8j", 0.1268, 0.3032, 0.1968], ["O", "8j", 0.2385, 0.2152, 0.6644]], "relaxed_in": "r²SCAN", "starting_structure": "a measured one from the Crystallography Open Database"}, "ground_state": {"method": "r²SCAN", "program": "dft", "energy_above_hull_meV_per_atom": 0, "band_gap_eV": 2.74, "band_gap_with_spin_orbit_eV": 2.74, "magnetic_order": "none"}, "run_times": {"this_property": ["HSE06 single point with band energies (34 atoms, 24 k-points, bands at 5 k-points): 44 s on 32 vCPUs (AMD EPYC).", "HSE06 single point with band energies (34 atoms, 9 k-points, bands at 2 k-points): 26 s on 16 vCPUs (AMD EPYC).", "HSE06+SOC single point with band energies (34 atoms, 9 k-points, bands at 2 k-points): 1.8 min on 32 vCPUs (AMD EPYC).", "Together these used 87 vCPU-minutes."]}}